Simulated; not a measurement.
{"title": "Ga(C₂H₅)₃(g) + H* → Ga(C₂H₅)₂* + C₂H₆(g), at a surface P atom on H-covered GaP(001)-2×2", "sort": "exchange with a surface group", "process": "epitaxy on GaP from the vapour, or its doping, pretreatment or contamination", "equation": "Ga(C₂H₅)₃(g) + H* → Ga(C₂H₅)₂* + C₂H₆(g)", "surface": "H-covered GaP(001)-2×2: rows of P dimers. One atom of each dimer bears H. The site is a surface P atom. In the equation, * marks a group on the surface.", "molecules": ["triethylgallium"], "series": [{"series": "exchange with a surface group, as the reaction changes (crystal: GaP; face: (001)-2×2; cover of the other sites: H; at a surface P atom)", "what_changes": "the reaction", "here": "Ga(C₂H₅)₃(g) + H* → Ga(C₂H₅)₂* + C₂H₆(g)"}, {"series": "exchange with a surface group, as the crystal changes (reaction: Ga(C₂H₅)₃(g) + H* → Ga(C₂H₅)₂* + C₂H₆(g); face: (001)-2×2; cover of the other sites: H; at a surface P atom)", "what_changes": "the crystal", "here": "GaP"}], "method": {"slab": "The slab has 7 atomic layers, and was built at the bulk's r²SCAN+rVV10 lattice constants. Its lowest two layers are held, as is the underside's ending of H on three dangling bonds in four. The top's reconstruction and cover were chosen, and weren't tested against others. For this record DFT relaxed all but the 28 held atoms of the slab's 72 (Ga₂₄P₃₂H₁₆), in a periodic cell of 10.87 by 10.87 Å at 90° (1.18 nm²) that is 27.5 Å high.", "dft": "Plane-wave PAW DFT in our DFT code, with a cutoff of 510 eV (around which the plane waves fade out), a 2×2 mesh of k-points shifted from Γ by 0.5 and 0.5 of a step, Gaussian smearing of 0.02 eV and a dipole correction. Each gas is one molecule in a box, at the same cutoff. Structures were converged on r²SCAN+rVV10's own forces, to 0.03 eV/Å unless a doubt says otherwise, by our optimiser, in which a learned potential only chooses the next point. Each energy is then a single point with a search for lower electronic states, magnetic ones included. The values in HSE06-D3(BJ), rev-vdW-DF2, RPBE and ωB97M-V are such single points on r²SCAN+rVV10's structures, and not those methods' own minima or saddles. RPBE has no dispersion term, so can put a state that dispersion binds, as it does a large adsorbed molecule, far too high.", "search": "Paths were searched with the potential PET-MAD (PET-MAD-S 1.6, learned from r²SCAN without spin), with D3(BJ) added. From 1 choice of reacting atoms it relaxed 141 poses with the bonds half made, tried to climb from 17 of them to saddles, and drove the bonds from 10 other starts, and found 11 paths, repeats included. 4 of the lowest paths were then tried in DFT. The record gives one that runs downhill from the gas if there is one, and otherwise the lowest, preferring those without side reactions. Each saddle has a negative curvature in DFT, and was followed down on both sides. A lower path, or another reaction altogether, may exist. Any barrier between the gas and the path's start wasn't searched for in DFT.", "zero_point_terms": "They are harmonic, from the vibrations of 19 atoms at and around the reacting bonds, with all the others held. Each is for r²SCAN+rVV10's own states, and needn't suit a method whose value is between others. None is given for a value whose free molecule isn't wholly among those atoms.", "warnings": "The optimiser's points go through the program's interface for dynamics, which can warn of a trajectory's energy whenever the search jumps to an unrelated structure. A real change of electronic state at a given structure shows against its single point, and is then listed as a doubt."}, "known_errors": ["This sort of step hasn't been checked against measurements. Where 17 of our saddles' energies from the gas were set against experiments, mostly for small molecules on silicon and metals, r²SCAN+rVV10 was off by 0.38 eV on average (70% of their mean size), and too low in 16. On the same structures the error was 0.30 eV (55%) in rev-vdW-DF2, 0.28 eV (51%) in RPBE.", "In 94 random steps of this kind, a second search with two to four times the tries found a path more than 0.1 eV lower, or one with no barrier, in 6, where barriers averaged 1.0 eV. Six slower ones hadn't ended, and neither search can find a mechanism that wasn't among its routes.", "On our structures, mostly of non-metals, VASP's single points repeated 133 of r²SCAN+rVV10's barriers to 0.008 eV on average (1% of their mean size), and 159 reaction energies to 0.012 eV (1%). A finer k-mesh moved such values by under 0.01 eV on average (under 1%), and by 0.17 eV at most.", "Energies are electronic ones, extrapolated to no smearing, with no zero-point, thermal or entropy terms and no spin–orbit coupling. They hold for this slab and coverage, and the slab's size wasn't varied for this case."], "doubts": ["Some of these results are doubtful; see the notes after them."], "reacting_bonds": {"site_and_mechanism": "the molecule's C atom bonds to the surface group's H atom, and the rest of the molecule stays on the surface", "bonds_to_form": ["C74–H71"], "bonds_to_break": ["Ga73–C74", "P4–H71"], "pairs_that_the_search_drew_together": ["Ga73–P4"]}, "outcome": "One saddle was found on the path.", "values": [{"quantity": "barrier", "definition": "The energy of the saddle less that of the adsorbed complex. The path itself starts 0.13 eV above the latter, and no barrier between those two was calculated.", "eV": {"r²SCAN+rVV10": 0.84, "HSE06-D3(BJ)": 0.87, "rev-vdW-DF2": 0.79, "RPBE": 0.67, "ωB97M-V": 1.15}, "agreement": "The slab's 4 methods with dispersion span 0.36 eV, or 43% of r²SCAN+rVV10's value.", "zero_point_term_to_add_eV": {"r²SCAN+rVV10": -0.06}}, {"quantity": "saddle's energy from the gas", "definition": "The energy of the saddle less that of the reactants apart. It's negative where the saddle lies below the gas's level.", "eV": {"r²SCAN+rVV10": -0.37, "HSE06-D3(BJ)": -0.54, "rev-vdW-DF2": -0.28, "RPBE": 0.95, "ωB97M-V": -0.13}, "agreement": "The slab's 4 methods with dispersion agree on the sign, and span 0.41 eV, or 111% of r²SCAN+rVV10's value. RPBE, without dispersion, has the opposite sign to r²SCAN+rVV10."}, {"quantity": "reverse barrier", "definition": "The energy of the saddle less that of the path's end.", "eV": {"r²SCAN+rVV10": 1.12, "HSE06-D3(BJ)": 1.15, "rev-vdW-DF2": 1.12, "RPBE": 1.24, "ωB97M-V": 1.37}, "agreement": "The slab's 4 methods with dispersion span 0.25 eV, or 22% of r²SCAN+rVV10's value.", "zero_point_term_to_add_eV": {"r²SCAN+rVV10": -0.16}}, {"quantity": "largest rise", "definition": "Each method's own largest rise from one state to a later one, between the reactants and the products, among the states that it calculated. In r²SCAN+rVV10 it's from the adsorbed complex to the saddle.", "eV": {"r²SCAN+rVV10": 0.84, "HSE06-D3(BJ)": 0.87, "rev-vdW-DF2": 0.79, "RPBE": 0.95, "ωB97M-V": 1.15}, "agreement": "The slab's 4 methods with dispersion span 0.36 eV, or 43% of r²SCAN+rVV10's value.", "zero_point_term_to_add_eV": {"r²SCAN+rVV10": -0.06}}, {"quantity": "adsorption energy", "definition": "The energy of the adsorbed complex less that of the reactants apart. It's negative where the gas binds, before it reacts. Only places near the reacting sites were searched.", "eV": {"r²SCAN+rVV10": -1.21, "HSE06-D3(BJ)": -1.41, "rev-vdW-DF2": -1.07, "RPBE": 0.28, "ωB97M-V": -1.27}, "agreement": "The slab's 4 methods with dispersion agree on the sign, and span 0.34 eV, or 28% of r²SCAN+rVV10's value. RPBE, without dispersion, has the opposite sign to r²SCAN+rVV10."}, {"quantity": "reaction energy", "definition": "The energy of the products apart less that of the reactants apart. It's negative where the step releases energy. The surface after was relaxed from this path's end, and may not be in its lowest form.", "eV": {"r²SCAN+rVV10": -1.59, "HSE06-D3(BJ)": -1.75, "rev-vdW-DF2": -1.49, "RPBE": -0.96, "ωB97M-V": -1.48}, "agreement": "The slab's 4 methods with dispersion agree on the sign, and span 0.27 eV, or 17% of r²SCAN+rVV10's value. RPBE, without dispersion, has the same sign as r²SCAN+rVV10."}, {"quantity": "reaction energy before anything leaves", "definition": "The energy of the path's end less that of the reactants apart.", "eV": {"r²SCAN+rVV10": -1.49, "HSE06-D3(BJ)": -1.69, "rev-vdW-DF2": -1.4, "RPBE": -0.29, "ωB97M-V": -1.5}, "agreement": "The slab's 4 methods with dispersion agree on the sign, and span 0.29 eV, or 19% of r²SCAN+rVV10's value. RPBE, without dispersion, has the same sign as r²SCAN+rVV10."}, {"quantity": "desorption energy of what leaves", "definition": "The energy of the products apart less that of the path's end. It includes the surface's relaxation afterwards, and no barrier to it was searched for.", "eV": {"r²SCAN+rVV10": -0.1, "HSE06-D3(BJ)": -0.05, "rev-vdW-DF2": -0.09, "RPBE": -0.68, "ωB97M-V": 0.01}, "agreement": "The slab's 4 methods with dispersion lie on both sides of zero, and span 0.11 eV. RPBE, without dispersion, has the same sign as r²SCAN+rVV10.", "zero_point_term_to_add_eV": {"r²SCAN+rVV10": -0.03}}], "rate_constants": {"about": "log₁₀ of rates in s⁻¹ over one saddle at one site, by harmonic transition-state theory. Each takes its method's energies, and r²SCAN+rVV10's quantum vibrations of the atoms that the zero-point terms cover, with those under 50 cm⁻¹ raised to that. The spread is that of the methods with dispersion. It isn't the whole error, since tunnelling, other paths, anharmonic motion and the other atoms' entropy are left out. None is given where a barrier is too low for the theory, or from a molecule that the method binds by under 3kT. They haven't been checked against measurements, and aren't rates of growth or etching.", "tables": [{"of": "From the adsorbed complex over the saddle. The molecule can desorb instead, so this doesn't rank gases by how readily they react.", "rates": [{"celsius": 400, "log10_per_second": {"r²SCAN+rVV10": 6.7, "HSE06-D3(BJ)": 6.5, "rev-vdW-DF2": 7.0, "RPBE": null, "ωB97M-V": 4.4}, "spread_in_decades": 2.6}, {"celsius": 550, "log10_per_second": {"r²SCAN+rVV10": 7.8, "HSE06-D3(BJ)": 7.6, "rev-vdW-DF2": 8.0, "RPBE": null, "ωB97M-V": 5.9}, "spread_in_decades": 2.1}, {"celsius": 700, "log10_per_second": {"r²SCAN+rVV10": 8.5, "HSE06-D3(BJ)": 8.4, "rev-vdW-DF2": 8.8, "RPBE": null, "ωB97M-V": 6.9}, "spread_in_decades": 1.9}]}]}, "states": {"about": "All of these are r²SCAN+rVV10's, unless a key names another method. An atom's number is its place in the cell, and a bonded neighbour is any atom within about 1.3 times the sum of the covalent radii, which at a saddle can be a mere contact. Energies count from the surface before the step, with any arriving gas far away. An imaginary wavenumber is from DFT's curvature along a direction that the optimiser's model gave, so its size is a lower limit. Stiff vibrations are the harmonic ones above 1300 cm⁻¹, of the atoms around the reacting bonds alone. Bader's charges are left out where their basins were doubtful, and on a slab with covalent bonds between like atoms, where their signs can mislead. Löwdin's are on another scale, and are too positive by the electrons that their orbitals miss, as their mean shows. A slab's gap and edges are those of the whole thin slab at its k-points, surface states and underside included, so they aren't the material's own. Those points omit Γ, so they can overstate even the slab's gap, and serve only to compare states. Where a molecule has no bound empty level, its LUMO is a state of its box. The dipole is the whole cell's, and is positive where its positive end is on top.", "in_order": [{"state": "the surface before the step", "is": "a minimum", "lengths_Å": {"P4–H71": 1.41}, "stiff_vibrations_per_cm": [2400], "bonded_neighbours_Å": {"P4": "H71 1.41, P5 2.24, Ga14 2.42, Ga12 2.42", "H71": "P4 1.41"}, "loewdin_charges_e": {"P4": 0.18, "H71": 0.06, "mean of all atoms": 0.03}, "gap_eV": {"r²SCAN+rVV10": 1.9, "HSE06-D3(BJ)": 2.47}, "band_edges_from_the_vacuum_eV": {"r²SCAN+rVV10": {"highest_filled": -5.06, "lowest_empty": -3.16}, "HSE06-D3(BJ)": {"highest_filled": -5.36, "lowest_empty": -2.89}}, "dipole_e_Å": -0.25}, {"state": "the arriving gas", "is": "a molecule of GaC₆H₁₅", "lengths_Å": {"Ga73–C74": 1.97}, "bonded_neighbours_Å": {"Ga73": "C81 1.97, C74 1.97, C88 1.97", "C74": "H79 1.09, H80 1.10, C75 1.53, Ga73 1.97"}, "loewdin_charges_e": {"Ga73": 0.89, "C74": -0.57, "mean of all atoms": 0.03}, "homo_lumo_gap_eV": {"r²SCAN+rVV10": 4.66, "HSE06-D3(BJ)": 5.38}}, {"state": "the adsorbed complex", "is": "a minimum off the path, the lowest that was found with the gas whole, which may lie at another site", "energy_eV": -1.21, "lengths_Å": {"Ga73–C74": 1.99, "Ga73–P5": 2.53, "H91–Ga16": 2.87}, "bonded_neighbours_Å": {"P5": "P4 2.24, Ga13 2.36, Ga16 2.37, Ga73 2.53", "Ga16": "P22 2.34, P5 2.37, P23 2.39, P8 2.40", "Ga73": "C74 1.99, C88 1.99, C81 2.01, P5 2.53", "C74": "H79 1.10, H80 1.10, C75 1.53, Ga73 1.99", "H91": "C89 1.10"}, "loewdin_charges_e": {"P5": 0.01, "Ga16": 0.1, "Ga73": 0.6, "C74": -0.55, "H91": 0.14, "mean of all atoms": 0.03}, "gap_eV": {"r²SCAN+rVV10": 1.91, "HSE06-D3(BJ)": 2.48}, "dipole_e_Å": -0.45, "other_bonds_since_the_reactants": "P5–Ga73 formed"}, {"state": "the path's start", "is": "a minimum", "energy_eV": -1.09, "lengths_Å": {"C74–H71": 2.64, "Ga73–C74": 1.99, "P4–H71": 1.41, "Ga73–P4": 3.92}, "other_bonds_since_the_reactants": "P5–Ga73 formed"}, {"state": "the saddle", "is": "a saddle", "energy_eV": -0.37, "lengths_Å": {"C74–H71": 1.52, "Ga73–C74": 2.17, "P4–H71": 1.64, "Ga73–P4": 3.4}, "angles_deg": {"Ga73–C74–H71": 74, "P4–H71–C74": 175}, "imaginary_wavenumber_per_cm": 938, "bonded_neighbours_Å": {"P4": "H71 1.64, P5 2.23, Ga12 2.41, Ga14 2.41", "H71": "P4 1.64", "Ga73": "C88 1.98, C81 1.98, C74 2.17, P5 2.46", "C74": "H80 1.10, H79 1.11, C75 1.52, Ga73 2.17"}, "loewdin_charges_e": {"P4": 0.01, "H71": 0.15, "Ga73": 0.63, "C74": -0.53, "mean of all atoms": 0.03}, "gap_eV": {"r²SCAN+rVV10": 1.89, "HSE06-D3(BJ)": 2.46}, "dipole_e_Å": -0.14, "other_bonds_since_the_reactants": "P5–Ga73 formed"}, {"state": "the path's end", "is": "a minimum", "energy_eV": -1.49, "lengths_Å": {"C74–H71": 1.1, "Ga73–C74": 2.94, "P4–H71": 2.88, "Ga73–P4": 3.69}, "bonded_neighbours_Å": {"P4": "P5 2.26, Ga14 2.39, Ga12 2.39", "H71": "C74 1.10", "Ga73": "C81 1.96, C88 1.97, P5 2.37", "C74": "H80 1.09, H79 1.09, H71 1.10, C75 1.52"}, "loewdin_charges_e": {"P4": -0.15, "H71": 0.17, "Ga73": 0.7, "C74": -0.41, "mean of all atoms": 0.03}, "gap_eV": {"r²SCAN+rVV10": 1.88, "HSE06-D3(BJ)": 2.45}, "dipole_e_Å": 0.18, "other_bonds_since_the_reactants": "P5–Ga73 formed"}, {"state": "the surface after the step", "is": "a minimum", "lengths_Å": {"Ga73–P4": 2.44}, "stiff_vibrations_per_cm": [1447, 1452, 3018, 3023, 3076, 3077], "bonded_neighbours_Å": {"P4": "P5 2.28, Ga14 2.41, Ga12 2.41, Ga73 2.44", "Ga73": "C88 1.97, C81 1.97, P4 2.44, P5 2.47"}, "loewdin_charges_e": {"P4": -0.02, "Ga73": 0.55, "mean of all atoms": 0.03}, "gap_eV": {"r²SCAN+rVV10": 1.9, "HSE06-D3(BJ)": 2.47}, "band_edges_from_the_vacuum_eV": {"r²SCAN+rVV10": {"highest_filled": -4.85, "lowest_empty": -2.95}, "HSE06-D3(BJ)": {"highest_filled": -5.17, "lowest_empty": -2.7}}, "dipole_e_Å": -0.11, "other_bonds_since_the_reactants": "P5–Ga73 formed"}, {"state": "the leaving gas", "is": "a molecule of C₂H₆", "lengths_Å": {"C74–H71": 1.09}, "bonded_neighbours_Å": {"H71": "C74 1.09", "C74": "H71 1.09, H80 1.09, H79 1.09, C75 1.52"}, "loewdin_charges_e": {"H71": 0.2, "C74": -0.44, "mean of all atoms": 0.04}, "homo_lumo_gap_eV": {"r²SCAN+rVV10": 8.37, "HSE06-D3(BJ)": 8.78}}]}, "structures": {"about": "Positions in Å of the reacting groups and the atoms that hold them, with the vacuum along +z. The slab is periodic in its plane, so two bonded atoms may be printed a cell apart. The minima and saddles are r²SCAN+rVV10's.", "the path's start": "P4 6.25 4.70 14.82; P5 4.68 6.27 15.12; Ga12 5.26 2.80 13.72; Ga14 8.15 5.70 13.71; H71 6.58 4.38 16.16; Ga73 4.34 6.56 17.69; C74 5.64 5.27 18.46; C75 7.09 5.76 18.45; H76 7.80 5.00 18.81; H77 7.43 6.04 17.44; H78 7.21 6.64 19.07; H79 5.32 5.10 19.49; H80 5.54 4.30 17.97; C81 2.43 6.03 17.88; C82 1.39 6.70 16.98; H83 0.38 6.29 17.11; H84 1.32 7.77 17.18; H85 1.64 6.60 15.92; H86 2.38 4.94 17.78; H87 2.18 6.23 18.93; C88 4.87 8.47 17.88; C89 4.16 9.50 17.01; H90 4.57 10.52 17.11; H91 4.22 9.25 15.94; H92 3.10 9.57 17.25; H93 4.71 8.72 18.94; H94 5.95 8.53 17.74", "the saddle": "P4 6.25 4.70 14.98; P5 4.67 6.28 14.97; Ga12 5.30 2.86 13.77; Ga14 8.09 5.67 13.77; H71 6.03 4.80 16.60; Ga73 4.56 6.35 17.43; C74 5.96 4.85 18.12; C75 7.44 5.14 18.35; H76 7.84 4.59 19.21; H77 8.04 4.87 17.48; H78 7.60 6.20 18.54; H79 5.41 5.13 19.04; H80 5.75 3.77 18.05; C81 2.74 5.77 17.96; C82 1.61 6.50 17.24; H83 0.62 6.13 17.52; H84 1.62 7.57 17.45; H85 1.69 6.40 16.15; H86 2.66 4.69 17.83; H87 2.66 5.94 19.04; C88 5.28 8.12 17.98; C89 4.53 9.29 17.35; H90 4.97 10.26 17.60; H91 4.53 9.22 16.25; H92 3.49 9.32 17.66; H93 5.21 8.18 19.08; H94 6.35 8.16 17.75", "the path's end": "P4 6.32 4.63 15.14; P5 4.73 6.23 14.96; Ga12 5.35 2.92 13.79; Ga14 8.03 5.62 13.79; H71 5.56 5.14 17.87; Ga73 4.15 6.82 17.18; C74 6.01 5.28 18.87; C75 7.49 5.59 18.73; H76 7.96 5.70 19.71; H77 8.00 4.80 18.18; H78 7.66 6.52 18.17; H79 5.48 6.06 19.42; H80 5.83 4.34 19.39; C81 2.56 5.93 17.89; C82 1.29 6.45 17.20; H83 0.39 5.93 17.54; H84 1.14 7.52 17.39; H85 1.34 6.33 16.11; H86 2.66 4.85 17.76; H87 2.50 6.11 18.97; C88 4.96 8.47 17.86; C89 4.46 9.70 17.10; H90 4.94 10.63 17.44; H91 4.64 9.63 16.02; H92 3.38 9.85 17.23; H93 4.72 8.56 18.93; H94 6.05 8.39 17.80"}, "notes_on_the_results": {"doubts": ["The products apart lie below the path's end, so the surface or the molecule has rearranged, and the desorption energy is no plain binding energy."]}, "run_times": ["relaxations with the learned potential PET-MAD and D3(BJ) (72 atoms): 20 s on 8 vCPUs (AMD EPYC).", "search for the step's paths with the learned potential PET-MAD and D3(BJ) (94 atoms): 1,691 s on 16 vCPUs (AMD EPYC).", "r²SCAN+rVV10 relaxation in our DFT code, with the learned potential PET-MAD choosing the steps, 5 runs (72 to 94 atoms): 38 to 216 s each on 16 vCPUs (AMD EPYC, Intel Xeon).", "r²SCAN+rVV10 single point in our DFT code, with a search for lower electronic states, 8 runs (72 to 94 atoms): 87 to 228 s each on 16 vCPUs (AMD EPYC, AMD EPYC 9755, Intel Xeon).", "r²SCAN+rVV10 relaxation of a molecule in our DFT code, with the learned potential PET-MAD choosing the steps, 2 runs (8 to 22 atoms): 21 to 70 s each on 8 vCPUs (AMD EPYC).", "r²SCAN+rVV10 single point of a molecule in our DFT code, with a search for lower electronic states, 2 runs (8 to 22 atoms): 16 to 33 s each on 8 vCPUs (AMD EPYC).", "r²SCAN+rVV10 search for saddles and their ends in our DFT code, with the learned potential PET-MAD choosing the steps (94 atoms): 893 s on 16 vCPUs (AMD EPYC).", "rev-vdW-DF2 single point of a molecule in our DFT code, with a search for lower electronic states, 2 runs (8 to 22 atoms): 16 to 21 s each on 8 vCPUs (AMD EPYC, AMD EPYC 9755).", "RPBE single point of a molecule in our DFT code, with a search for lower electronic states, 2 runs (8 to 22 atoms): 14 to 19 s each on 8 vCPUs (AMD EPYC).", "HSE06-D3(BJ) single point of a molecule in our DFT code, with a search for lower electronic states (22 atoms): 16 s on one H200.", "ωB97M-V single point of a molecule in our DFT code, with a search for lower electronic states (22 atoms): 17 s on one H200.", "HSE06-D3(BJ) single point of a molecule in our DFT code, with a search for lower electronic states (8 atoms): 16 s on 8 vCPUs (AMD EPYC 9755).", "ωB97M-V single point of a molecule in our DFT code, with a search for lower electronic states (8 atoms): 88 s on 8 vCPUs (AMD EPYC).", "rev-vdW-DF2 single point in our DFT code, with a search for lower electronic states (72 atoms): 89 s on 16 vCPUs (AMD EPYC).", "RPBE single point in our DFT code, with a search for lower electronic states (72 atoms): 57 s on 16 vCPUs (Intel Xeon).", "HSE06-D3(BJ) single point in our DFT code, with a search for lower electronic states (72 atoms): 16 s on one H200.", "ωB97M-V single point in our DFT code, with a search for lower electronic states (72 atoms): 36 s on one H200.", "rev-vdW-DF2 single points on 4 structures in our DFT code, with a search for lower electronic states (94 atoms): 341 s on 16 vCPUs (AMD EPYC).", "RPBE single points on 4 structures in our DFT code, with a search for lower electronic states (94 atoms): 250 s on 16 vCPUs (AMD EPYC).", "HSE06-D3(BJ) single points on 4 structures in our DFT code, with a search for lower electronic states (94 atoms): 1,716 s on 16 vCPUs (AMD EPYC).", "ωB97M-V single points on 4 structures in our DFT code, with a search for lower electronic states (94 atoms): 6,903 s on 16 vCPUs (AMD EPYC).", "r²SCAN+rVV10 force constants by finite differences in our DFT code, 5 runs (72 to 94 atoms): 282 to 2,343 s each on 16 vCPUs (AMD EPYC, AMD EPYC 9755).", "r²SCAN+rVV10 force constants by finite differences in our DFT code, 2 runs (8 to 22 atoms): 255 to 732 s each on 8 vCPUs (AMD EPYC)."]}